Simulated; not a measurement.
{"formula": "C10H28ClN5O11S", "space_group": "C2", "property": "spin–orbit splittings at the band edges", "method": {"name": "r²SCAN with spin–orbit coupling", "program": "dft", "known_error": "In our tests on 11 semiconductors with no atom heavier than tellurium, r²SCAN's split-off energies were typically 5% under the measured ones (in Carrier and Wei, arXiv:cond-mat/0403409), while its gaps are usually too narrow, and its spin splittings have had only one test against measurement (Sakano et al., arXiv:1205.3005)."}, "notes": ["The bands, and so the gap, were made self-consistent with spin–orbit coupling, with no atom moved.", "Coordinates of k are in the reciprocal axes of the conventional cell.", "The remaining notes are on the crystal's structure and ground state.", "In a crystal of molecules, the gap in r²SCAN+rVV10 was typically 35 to 45% narrower than by G₀W₀ in our tests."], "structure": {"cell": {"a": 13.245, "b": 9.379, "c": 8.951, "beta": 122.35}, "sites": [["C", "4c", 0.1471, 0, 0.8166], ["C", "4c", 0.1866, 0.2898, 0.4729], ["C", "4c", 0.1817, 0.2458, 0.7437], ["C", "4c", 0.2036, 0.144, 0.8913], ["C", "4c", 0.2146, 0.1836, 0.6179], ["H", "4c", 0.0003, 0.9052, 0.6582], ["H", "4c", 0.0871, 0.2742, 0.6698], ["H", "4c", 0.0978, 0.3361, 0.4159], ["H", "4c", 0.1163, 0.7045, 0.982], ["H", "4c", 0.1358, 0.5302, 0.0074], ["H", "4c", 0.1459, 0.6113, 0.85], ["H", "4c", 0.1314, 0.1359, 0.2735], ["H", "4c", 0.1639, 0.1894, 0.9604], ["H", "4c", 0.1599, 0.2905, 0.2217], ["H", "4c", 0.1623, 0.0866, 0.5571], ["H", "4c", 0.1905, 0.6552, 0.312], ["H", "4c", 0.2315, 0.3439, 0.8037], ["H", "4c", 0.2516, 0.3764, 0.5229], ["H", "4c", 0.2266, 0.6836, 0.636], ["O", "2a", 0, 0.7941, 0], ["O", "4c", 0.0304, 0.0064, 0.7099], ["O", "4c", 0.0475, 0.7626, 0.4144], ["O", "4c", 0.0967, 0.9939, 0.0868], ["O", "4c", 0.1, 0.582, 0.6325], ["O", "4c", 0.2059, 0.8914, 0.8478], ["N", "2a", 0, 0.9289, 0], ["N", "4c", 0.1667, 0.6217, 0.9794], ["N", "4c", 0.1895, 0.2204, 0.3261], ["S", "2b", 0, 0.6719, 0.5], ["Cl", "2a", 0, 0.3936, 0]], "relaxed_in": "r²SCAN+rVV10", "starting_structure": "a measured one from the Crystallography Open Database"}, "values": {"r²SCAN_gap_without_the_coupling_eV": 4.04, "r²SCAN_gap_with_the_coupling_eV": 4.04, "valence_top_at": "zone-boundary point k = (1, 0, −0.5)", "conduction_bottom_at": "zone-boundary point k = (1, 0, −0.5)", "valence_spin_splitting_meV": 0, "valence_spin_splitting_coefficient_α_eV_Å": "under 0.05", "conduction_spin_splitting_meV": 0, "conduction_spin_splitting_coefficient_α_eV_Å": "under 0.05"}, "ground_state": {"method": "r²SCAN+rVV10", "program": "dft", "energy_above_hull_meV_per_atom": 177, "magnetic_order": "none"}, "notes_on_the_results": {"notes": ["Without the coupling, neither edge is a threefold level that lies clear of the other bands, so no split-off energy is given.", "Spins at the valence edge: the band's two branches lie within 1 meV of each other. Near the zone-boundary point k = (1, 0, −0.5) they have no splitting that is linear in k, or one with a coefficient under 0.05 eV Å.", "Spins at the conduction edge: the band's two branches lie within 1 meV of each other. Near the zone-boundary point k = (1, 0, −0.5) they have no splitting that is linear in k, or one with a coefficient under 0.05 eV Å.", "The remaining notes are on the crystal's structure and ground state.", "Its volume ends 6% smaller than in the measured structure from which it began. The calculation leaves out thermal and zero-point expansion."]}, "run_times": {"this_property": ["r²SCAN single point, 2 runs (56 atoms): 7 s (24 k-points) and 25 s (80 k-points) on 16 vCPUs (Intel Xeon).", "r²SCAN single point with band energies, 2 runs (56 atoms, 24 k-points): 15 s (bands at 19 k-points) and 23 s (bands at 73 k-points) on 16 vCPUs (AMD EPYC).", "r²SCAN+SOC single point with band energies (56 atoms, 24 k-points, with a search for the band edges over many further k-points): 88 s on 16 vCPUs (AMD EPYC).", "Together these used 42 vCPU-minutes."]}}